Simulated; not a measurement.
{"formula": "NbFeRuAl", "space_group": "F-43m", "property": "shifts of the vibrations at Γ with pressure", "method": {"name": "harmonic modes at Γ, from force constants by perturbation theory in r²SCAN, in cells with 1% less and more volume, with the shape and atoms relaxed", "program": "The DFT code, with our own scripts for the modes and their slopes", "known_error": "In our tests on 14 insulators without moments, half of 62 measured slopes, all under 10 cm⁻¹ per GPa, were met within 0.4, and nine in ten within 1.1."}, "notes": ["A Grüneisen parameter is −d ln ν/d ln V, and a slope is that times the frequency over the bulk modulus, both at zero pressure and 0 K.", "Polar modes are taken at their transverse frequencies.", "In our tests, two codes' Grüneisen parameters differed by up to 0.15 for lines above 170 cm⁻¹, and mostly by up to 0.4 for those from 90 to 150, and none under 90 was compared.", "The remaining notes are on the crystal's structure and ground state.", "r²SCAN puts the magnetic metals Cr, Fe and Co too low in energy beside many of their compounds, so one that has been made can seem unstable, most of all where that element is among its competing phases.", "In an intermetallic compound, boride, carbide or silicide of a transition metal, the gap in r²SCAN can be too wide as well as too narrow."], "structure": {"cell": {"a": 6.032}, "sites": [["Nb", "4a", 0, 0, 0], ["Fe", "4c", 0.25, 0.25, 0.25], ["Ru", "4d", 0.75, 0.75, 0.75], ["Al", "4b", 0.5, 0.5, 0.5]], "relaxed_in": "r²SCAN", "starting_structure": "a calculated one from the Open Quantum Materials Database"}, "values": {"highest_mode_slope_cm-1_per_GPa": 2.4, "highest_mode_gruneisen_parameter": 1.71, "least_gruneisen_parameter_of_modes_from_50_cm-1": 1.65, "modes": [{"frequency_cm-1": 222, "symmetry": "T2", "allowed_in": "Raman and infrared", "gruneisen_parameter": 2.03, "slope_cm-1_per_GPa": 1.9, "kinetic_energy_and_motion": "Nb 62%, Ru 19%, Fe 18%"}, {"frequency_cm-1": 270, "symmetry": "T2", "allowed_in": "Raman and infrared", "gruneisen_parameter": 1.65, "slope_cm-1_per_GPa": 1.9, "kinetic_energy_and_motion": "Fe 58%, Ru 41%"}, {"frequency_cm-1": 324, "symmetry": "T2", "allowed_in": "Raman and infrared", "gruneisen_parameter": 1.71, "slope_cm-1_per_GPa": 2.4, "kinetic_energy_and_motion": "Al 90%"}], "bulk_modulus_GPa": 235}, "ground_state": {"method": "r²SCAN", "program": "dft", "energy_above_hull_meV_per_atom": 36, "magnetic_order": "none"}, "notes_on_the_results": {"notes": ["A separate calculation of its harmonic spectrum, by frozen waves, found no imaginary mode at its own wavevectors."]}, "run_times": {"this_property": ["r²SCAN relaxation in a fixed cell, 3 runs (4 atoms, 9×9×9 k-mesh, 1 step): 7 to 8 s each on 4 vCPUs (AMD EPYC), summing to 22 s.", "r²SCAN DFPT Γ-point phonons with their ground state, 3 runs (4 atoms, 9×9×9 k-mesh): 26 to 27 s each on 4 vCPUs (Intel Xeon), summing to 79 s.", "Together these used 6.7 vCPU-minutes."]}}